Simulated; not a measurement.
{"formula": "Ba4MnPu3O12", "space_group": "Fmm2", "property": "magnetic ground state among collinear orders", "method": {"name": "r²SCAN", "program": "dft", "known_error": "On compounds of Ce, Yb and the actinides in our tests, it told rightly whether a magnet has a net moment or is an antiferromagnet in 29 of 41, and gave moments to 30 of 43 that have no magnetic order."}, "notes": ["The moments are spins alone, and a site's is that within a sphere whose radius is about 0.4 of its atom's shortest bond.", "A label such as Pu1 counts that element's sites, in the structure's order.", "The values with spin–orbit coupling rest on a further run, with no atom moved and the spins started along c. All the others leave it out. A small change in an actinide's spin doesn't show that the coupling matters little.", "A partly filled 5f shell has several states in r²SCAN, and a calculation can end in one that is up to 0.1 eV per atom above the lowest, with another gap and another ranking of the magnetic orders. An order of the 5f electrons can distort a crystal far more here than it really does: in our tests it strained a cubic one by 3.5%.", "The moments on plutonium are the spins alone, without the orbital moment, which opposes the spin and is usually as large or larger. The real moments on plutonium, and their order, may be quite different, or they may vanish.", "r²SCAN puts the filled 5f levels of plutonium too high and the empty ones too low, so the real gap may be much wider than r²SCAN's, as it was by 1.5 to 2 eV in our tests of three dioxides.", "With spin–orbit coupling a gap in r²SCAN is usually too narrow, so it needn't be nearer the real one than the gap without."], "caution": "Some of these results are doubtful; see the notes after them.", "values": {"magnetic_order": "antiferromagnetic", "kind_of_order_is_decided_in_this_method": false, "net_moment_μB_per_formula_unit": 0.0, "site_moments_μB": {"Mn": [3.32, -3.32], "Pu1": [2.88, -2.88], "Pu2": [3.44, -3.44], "O1": [0.05, -0.05], "O5": [0.03, -0.03], "O6": [0.1, -0.1]}, "with_spin_orbit": {"sizes_of_spin_moments_μB": {"Mn": 3.33, "Pu": {"from": 2.69, "to": 3.25}}}, "without_it_on_the_same_k_points": {"sizes_of_spin_moments_μB": {"Mn": 3.32, "Pu": {"from": 2.88, "to": 3.44}}}, "list_of_orders": [{"order": "the ground state's order (spins opposed in 1/3 of the Mn–Pu pairs at 4.30 Å and 1/3 of the Pu–Pu pairs at 4.30 Å)", "energy_meV_per_magnetic_atom": -86}, {"order": "spins opposed in all of the Mn–Pu pairs at 4.30 Å and all of the Pu–Pu pairs at 4.30 Å", "energy_meV_per_magnetic_atom": -14.2}, {"order": "parallel spins", "energy_meV_per_magnetic_atom": 0}, {"order": "Mn opposed to Pu (spins opposed in all of the Mn–Pu pairs at 4.30 Å and none of the Pu–Pu pairs at 4.30 Å)", "energy_meV_per_magnetic_atom": 21}]}, "structure": {"cell": {"a": 8.695, "b": 12.062, "c": 12.119}, "sites": [["Ba", "8b", 0.25, 0.25, 0], ["Ba", "8d", 0.2462, 0, 0.2483], ["Mn", "4a", 0, 0, 1], ["Pu", "4a", 0, 0, 0.5001], ["Pu", "8c", 0, 0.2492, 0.7504], ["O", "8b", 0.25, 0.25, 0.2494], ["O", "8c", 0, 0.1154, 0.1185], ["O", "8c", 0, 0.1174, 0.8851], ["O", "8c", 0, 0.1248, 0.3746], ["O", "8c", 0, 0.1258, 0.6241], ["O", "8d", 0.2362, 0, 0.5005]], "relaxed_in": "r²SCAN", "starting_structure": "a calculated one from the Alexandria database"}, "ground_state": {"method": "r²SCAN", "program": "dft", "energy_above_hull_meV_per_atom": 75}, "notes_on_the_results": {"notes": ["By their coarse meshes of k-points, the list's energies can be several meV off.", "The crystal's structure is within 0.1 Å of space group I4/mmm.", "The crystal's relaxation began in space group Im-3m with 20 atoms in the primitive cell, and didn't keep that symmetry.", "The magnetic order is undecided, since the states that were compared may fill their orbitals differently. The values are for the one that ends lowest. Spins are opposed in all of the Mn–Pu2 pairs at 4.26 Å and in half of the Pu1–Pu2 pairs at 4.27 Å. The spins form (001) layers 3.0 Å apart, two up and two down. In the usual cubic axes of the undistorted crystal, they are (110) layers. The pairs that O bridges at over 140° are Mn–O–Pu at 4.26 to 4.35 Å (178 to 180°), 1/3 opposed; and Pu–O–Pu at 4.27 Å (179°) and 4.35 Å (179°), 1/3 opposed.", "This is the lowest state found from 18 collinear starts. The list's distances and energies, per Mn or Pu atom, are from rougher runs with fewer k-points, on one structure from earlier in the search, far from the final one. With the two compared states relaxed and with the full k-points, this state lies 44 meV per Mn or Pu atom below parallel spins. The list leaves out further states, from +42 up. In the list, the states at −14.2, 0 and +21 are metals.", "The starting structure's symmetry leaves electrons in a partly filled degenerate level, which this order's lower symmetry splits. Parallel spins weren't found with it split alike, so the difference between the two isn't a coupling of spins alone.", "The ground state's band edges weren't searched for again with spin–orbit coupling, so its gap with that may be too wide."]}}